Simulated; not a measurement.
{"reaction": "[SbF₅(H₂O)] + F⁻ ⇌ [SbF₆]⁻ + H₂O", "what": "Binding of F⁻, to give Sb(V) with 6 × fluoride, at a net charge of −1", "ligand": {"name": "fluoride", "as_a_neutral_molecule": "HF", "SMILES_without_its_movable_protons,_and_with_its_donors_numbered": "[F-:1]"}, "about": "An equilibrium in water at 25 °C and infinite dilution, of the sort that decides what wet etches, cleans and polishes dissolve and keep in solution. A complex here has one central atom, and is given in its lowest form found, with whatever number of bound waters that has. Ions and ligands are crossed to fill series, so many of these species would really precipitate, polymerise or react further, or form too slowly to be seen, and none of that is considered.", "series": ["Binding of F⁻, to give M(V) with 6 × fluoride, at a net charge of −1", "Binding of L, with a charge of −1, to give Sb(V) with 6 × L, at a net charge of −1", "Binding of F⁻, to give Sb(V) with n × fluoride, at a net charge of +5 − n"], "method": {"solvent": "There are two models of the water, both inside a continuum. The fuller one gives each solute 12 explicit outer waters, beyond any that are bound to its centre. The other has no outer waters. The continuum has no hydrogen bonds, and hydrates small or highly charged ions too weakly, so without outer waters a reaction that neutralises charge is often too favourable by many powers of ten.", "structures": "The learned potential OrbMol-v2, with a cheap continuum and corrections from DFT, searched the number of bound waters, the donors, the protons' places, the shape and the conformation. The lowest forms were then relaxed in B3LYP-D4 by PySCF, in C-PCM water with SMD's radii, with def2-SVP on H to F, def2-TZVP on heavier atoms (less the main groups' f functions), and diffuse functions on N, chalcogens and halogens. They were ranked by their free energy in ωB97M-V, the main method, less 8 kJ/mol for each bound water, which is our estimate of its gain from outer waters. The lowest was given outer waters, as were any close second and any likely form with one or two more bound waters, which may last only among outer ones. The lowest of those was then taken, by that method and the potential's vibrations, or by DFT's own where those were in doubt. It's used in every method. The model with no outer waters uses the form from which that cluster was begun, which needn't be its own lowest. Except under its clusters, a species is described below as it is with no outer waters.", "outer_waters": "The learned potential searched about 250 arrangements of the outer waters on that form, and B3LYP-D4 relaxed the whole of the likeliest cluster in which the solute keeps its protons and ligands. Its vibrations are from one-sided differences of DFT's forces, less the potential's estimate of their anharmonic error. A solute X has the chemical potential of X(H₂O)₁₂, less that of (H₂O)₁₂ at a twelfth of the liquid's concentration. One minimum so stands for the liquid's many arrangements. Bound waters may come off as it relaxes, which leaves more than 12 outer ones, and those further ones are subtracted at water's own chemical potential. The solute's conformation isn't searched again among the waters, so it may keep an inner hydrogen bond that they would really open. A free ligand, or an ion with only water's ligands, usually has the mean of two or three independent searches. Any CCSD(T) value with outer waters is ωB97M-V's, plus what CCSD(T) changes in the reaction without them, in which each proton is for this counted as H₃O⁺ less H₂O. There is none if a species has another form among the waters.", "free_energies": "All methods share the terms for nuclear motion: a rigid rotor with B3LYP-D4's unscaled harmonic vibrations, from differences of its forces, with Grimme's free-rotor entropy for modes under about 100 cm⁻¹. Small imaginary wavenumbers, which waters' nearly free turns often give, count as real. The terms include the spin's multiplicity and the symmetry number, which for a complex and its clusters is that of its donors on the nearest ideal polyhedron, halved if it's chiral and its ligand isn't. A linear complex has the whole molecule's, if that is larger. Other forms, conformers and orbital degeneracy aren't counted. Solutes are at 1 mol/L, and water is the pure liquid.", "energies": "Final energies are single points by PySCF, in the def2-TZVPD basis with density fitting, in SMD's continuum of water at 25 °C, with SMD18's radii for Br and I and at least 2 Å for each metal. Elements past Kr have def2's scalar-relativistic core potentials, and there is no other relativity, no spin–orbit coupling and no counterpoise correction. The second continuum is C-PCM, with 1.2 times the van der Waals radii (1.32 Å for H, and at least 2.4 Å for metals) and no surface tensions. The values in a vacuum are on the same structures. There most ions with two or more negative charges don't bind their last electrons, which only the basis holds in. CCSD(T) is a composite estimate of its basis limit in a vacuum, with ωB97M-V's solvation energy added: Hartree–Fock in quadruple zeta, MP2's correlation extrapolated from triple and quadruple zeta (both by PySCF), and Psi4's DLPNO-CCSD(T) less its local MP2 in triple zeta, with its normal cut-offs, but for a tight one on pairs and looser ones on triples. The bases are jun-cc-pV(n+d)Z for H, B to F and Al to Cl, cc-pwCVnZ for the d block, and aug-cc-pwCVnZ less its highest diffuse shell for the heavier p block, with core potentials from Cu on. The d block's outer cores and the heavier p block's d shells are correlated, and other cores are frozen. On 14 small reactions of ours, the local approximation was 0.014 eV (0.6% of their mean size) from canonical CCSD(T) on average, and at most 0.04 eV (3%), and bound every complex a little too weakly.", "water": "With outer waters, a water molecule's chemical potential is the step from (H₂O)₁₂ to (H₂O)₁₃, by the means of about 16 searches of each. Without them, it's that of one molecule in the continuum, at 55.34 mol/L.", "properties": "Charges, spins and Wiberg's bond orders are of ωB97M-V's orbitals in SMD, in intrinsic atomic orbitals that are built on the free atoms' Hartree–Fock orbitals. The frontier levels are that calculation's too, where the lowest empty one is often a diffuse state, and the dipole is about the centre of mass.", "tests": "Of 464 species that were searched again with twice the starts, 13 came out over 14 kJ/mol lower with outer waters, which is 2.5 powers of ten in a constant, and 13 as much higher. The largest fall was 25 kJ/mol. Of 925 searches of outer waters on ions that had several, 1 ended over 25 kJ/mol above their middle one, or the lower of two. Such a stray is left out, but wouldn't be noticed in a complex with a ligand, which nearly always has only one. In 189 reactions with no outer waters, ωB97M-V/def2-QZVPPD was 2.9 kJ/mol from the main method on average (4.2% of their free energies' mean size). In 189 reactions with no outer waters, ωB97M-V by Psi4 was 0.9 kJ/mol from the main method on average (1.3% of their free energies' mean size).", "runs": "The runs below include those on rival forms, whose warnings needn't apply to the forms that are used."}, "no_value_with_outer_waters": "No cluster of [SbF₅(H₂O)] lasted in DFT: in 5 attempts, a hydroxide or hydronium ion split off.", "results": [{"model": "with no outer waters", "equation": "[SbF₅(H₂O)] + F⁻ ⇌ [SbF₆]⁻ + H₂O", "known_error": "Against 553 binding constants that were measured, or follow from measured constants, ωB97M-V's values with no outer waters were 9.3 powers of ten off on average (185% of their mean size), with a mean error of +9.3. The other methods' average misses were: PBE0-D3(BJ) 10.0, r²SCAN-D4 10.1, LC-ωPBE-D3(BJ) 10.4, CCSD(T) 9.1 (on 188). Between like-charged cases that differ only in the ion or the ligand, the 2741 changes were off by 121% of their measured mean size, and 93% of the 1754 of a power of ten or more had the right sign. Within one oxidation state, the 2708 changes were off by 120% of their measured mean size, and 93% of the 1736 of a power of ten or more had the right sign. The check of ωB97M-V, whose marks were 2 powers of ten, 50% and 85%, was missed. For the 270 with a ligand that we class, like this one, as binding by one donor, the mean error was +6.9, with a standard deviation of 5.1. For the 16 with this case's charges, the mean error was +8.7, with a standard deviation of 4.2. For the 44 with this ligand, the mean error was +14.4, with a standard deviation of 3.7. Too few have this ion to give an error for those.", "log₁₀ K of binding": {"ωB97M-V": 28.0, "PBE0-D3(BJ)": 28.0, "r²SCAN-D4": 28.9, "LC-ωPBE-D3(BJ)": 27.4, "CCSD(T)": 29.9}, "agreement": "The 5 methods agree in sign, and span 2.5, or 9% of ωB97M-V's value. They share the structures and the model of the water, whose errors aren't in that spread.", "in_another_continuum": {"ωB97M-V in C-PCM": 31.7}}], "free_energy's_parts_kJ_per_mol": {"ωB97M-V energy in a vacuum": -404.0, "ωB97M-V SMD solvation": 242.6, "B3LYP-D4 nuclear motion, with spin and symmetry": 1.7, "total with no outer waters": -159.7}, "species": [{"species": "[SbF₅(H₂O)]", "spin": "singlet", "coordination_number": 6, "shape": "octahedral", "opposite_each_other": ["F and F", "F and F", "F and H₂O"], "bonds_to_the_centre": [{"donor": "F", "B3LYP-D4_lengths_Å": [1.917, 1.919, 1.92, 1.921, 1.921], "ωB97M-V_bond_orders": [0.56, 0.55, 0.55, 0.55, 0.55]}, {"donor": "H₂O", "B3LYP-D4_lengths_Å": [2.119], "ωB97M-V_bond_orders": [0.4]}], "ωB97M-V_charges_e": {"Sb": 2.68, "F, on average": -0.59, "H₂O": 0.29}, "most_positive_proton": {"on": "O", "ωB97M-V_charge_e": 0.477, "B3LYP-D4_bond_length_Å": 0.98}, "ωB97M-V_levels_eV": {"highest filled": -13.85, "lowest empty": -0.895}, "ωB97M-V_dipole_D": 9.45, "ωB97M-V_SMD_solvation_energy_kJ_per_mol": -103.6, "CCSD_T1_diagnostic": 0.0144, "B3LYP-D4_zero_point_energy_kJ_per_mol": 93.9, "symmetry_number": 4, "searched": {"relaxations by the learned potential": 176, "constitutions ranked by DFT": 5, "forms that DFT began to relax": 6}}, {"species": "F⁻", "spin": "singlet", "ωB97M-V_most_negative_donor's_charge_e": -1.0, "ωB97M-V_levels_eV": {"highest filled": -10.196, "lowest empty": 3.901}, "ωB97M-V_dipole_D": 0.0, "ωB97M-V_SMD_solvation_energy_kJ_per_mol": -358.7, "CCSD_T1_diagnostic": 0.0207, "B3LYP-D4_zero_point_energy_kJ_per_mol": 0.0, "symmetry_number": 1, "its_clusters_with_outer_waters": [{"hydrogen_bonds_given_to_the_outer_waters": 0, "hydrogen_bonds_taken_from_them": 5, "ωB97M-V_charge_on_them_e": -0.36, "ωB97M-V_chemical_potential_less_that_with_no_outer_waters_kJ_per_mol": -73.5}, {"hydrogen_bonds_given_to_the_outer_waters": 0, "hydrogen_bonds_taken_from_them": 4, "ωB97M-V_charge_on_them_e": -0.35, "ωB97M-V_chemical_potential_less_that_with_no_outer_waters_kJ_per_mol": -68.4}, {"hydrogen_bonds_given_to_the_outer_waters": 0, "hydrogen_bonds_taken_from_them": 4, "ωB97M-V_charge_on_them_e": -0.33, "ωB97M-V_chemical_potential_less_that_with_no_outer_waters_kJ_per_mol": -70.5}]}, {"species": "[SbF₆]⁻", "spin": "singlet", "coordination_number": 6, "shape": "octahedral", "bonds_to_the_centre": [{"donor": "F", "B3LYP-D4_lengths_Å": [1.931, 1.931, 1.932, 1.932, 1.932, 1.932], "ωB97M-V_bond_orders": [0.53, 0.53, 0.53, 0.53, 0.53, 0.53]}], "ωB97M-V_charges_e": {"Sb": 2.69, "F, on average": -0.62}, "ωB97M-V_levels_eV": {"highest filled": -13.484, "lowest empty": -0.339}, "ωB97M-V_dipole_D": 0.0, "ωB97M-V_SMD_solvation_energy_kJ_per_mol": -188.9, "CCSD_T1_diagnostic": 0.0144, "B3LYP-D4_zero_point_energy_kJ_per_mol": 32.1, "B3LYP-D4_symmetric_stretch_of_the_bonds_to_the_centre_cm⁻¹": 586, "symmetry_number": 24, "searched": {"relaxations by the learned potential": 176, "constitutions ranked by DFT": 1, "forms that DFT began to relax": 1}, "B3LYP-D4_harmonic_wavenumbers_cm⁻¹": "150 154 159 230 233 235 241 245 246 536 536 586 604 604 605", "B3LYP-D4_atoms_Å": "Sb 0.000 0.000 0.000; F 1.575 0.306 1.076; F -1.576 -0.306 -1.076; F 0.109 1.806 -0.677; F -1.111 0.612 1.456; F -0.109 -1.806 0.677; F 1.111 -0.612 -1.456", "its_clusters_with_outer_waters": [{"hydrogen_bonds_given_to_the_outer_waters": 0, "hydrogen_bonds_taken_from_them": 4, "ωB97M-V_charge_on_them_e": -0.12, "B3LYP-D4_bonds_to_the_centre_Å": {"F": [1.923, 1.925, 1.925, 1.935, 1.935, 1.946]}, "ωB97M-V_chemical_potential_less_that_with_no_outer_waters_kJ_per_mol": 30.7}], "the_first_cluster's_B3LYP-D4_atoms_Å": "Sb 0.000 0.000 0.000; F 1.540 -0.245 1.128; F -1.548 0.184 -1.125; F 0.338 1.893 -0.099; F -1.094 0.267 1.574; F -0.338 -1.914 0.097; F 1.116 -0.296 -1.553; O -4.501 -2.273 -1.357; H -3.931 -2.339 -2.177; H -5.286 -2.813 -1.534; O -0.699 -3.713 -2.144; H -1.136 -4.442 -1.639; H -0.416 -3.076 -1.467; O -3.538 -0.991 2.327; H -3.359 -1.837 1.850; H -2.705 -0.496 2.236; O -1.947 -0.179 -4.553; H -2.170 -0.104 -5.492; H -0.971 -0.355 -4.531; O -4.302 -1.320 4.966; H -3.725 -1.999 5.344; H -4.000 -1.228 4.031; O -4.938 0.047 0.105; H -4.806 -0.722 -0.495; H -4.482 -0.228 0.931; O -2.900 -3.149 0.679; H -2.038 -2.743 0.477; H -3.490 -2.853 -0.060; O -2.121 -5.499 -0.618; H -1.606 -6.076 -0.034; H -2.452 -4.773 -0.038; O -7.618 0.311 0.634; H -6.651 0.192 0.460; H -7.845 -0.401 1.251; O 0.759 -3.512 -4.442; H 0.286 -3.701 -3.596; H 1.645 -3.886 -4.327; O 0.709 -0.756 -4.341; H 0.889 -0.556 -3.406; H 0.772 -1.741 -4.400; O -2.868 -2.535 -3.445; H -2.070 -2.927 -3.023; H -2.562 -1.687 -3.848"}], "run_times": ["a search by a learned potential (OrbMol-v2, with a cheap continuum), with single points and forces by B3LYP-D4 in C-PCM water in PySCF, 2 runs (7 to 12 atoms): 72 to 98 s each on 8 vCPUs (AMD EPYC).", "relaxation of the likeliest forms by B3LYP-D4 in C-PCM water, in PySCF, 2 runs (9 to 12 atoms): 184 to 298 s each on 8 vCPUs (AMD EPYC).", "a search by a learned potential (OrbMol-v2, with a cheap continuum), with single points by B3LYP-D4 in C-PCM water in PySCF (3 atoms): 18 s on 8 vCPUs (AMD EPYC).", "relaxation of the likeliest forms by B3LYP-D4 in C-PCM water, in PySCF, 2 runs (3 to 7 atoms): 17 to 37 s each on 4 vCPUs (AMD EPYC, Intel Xeon).", "vibrations by B3LYP-D4 in C-PCM water, in PySCF, 4 runs (3 to 9 atoms): 5 to 247 s each on 4 vCPUs (AMD EPYC, Intel Xeon).", "def2-TZVPD single points in PySCF, in four functionals in SMD water, and in ωB97M-V also in C-PCM and a vacuum, 7 runs (1 to 9 atoms): 8 to 185 s each on 4 vCPUs (AMD EPYC).", "a search of outer waters by a learned potential (OrbMol-v2, with a cheap continuum), 5 runs (37 to 45 atoms): 409 to 847 s each on 32 vCPUs (AMD EPYC).", "relaxation with outer waters by B3LYP-D4 in C-PCM water, in PySCF, 5 runs (37 to 45 atoms): 219 to 662 s each on 16 vCPUs (AMD EPYC, Intel Xeon).", "single point by B3LYP-D4 in C-PCM water, in PySCF (1 atoms): 10 s on 4 vCPUs (AMD EPYC).", "vibrations with outer waters by B3LYP-D4 in C-PCM water, in PySCF, 4 runs (37 to 43 atoms): 590 to 2,061 s each on 32 vCPUs (AMD EPYC, Intel Xeon).", "def2-TZVPD single points in PySCF, in three functionals in SMD water, 3 runs (37 atoms): 510 to 528 s each on 8 vCPUs (AMD EPYC).", "def2-TZVPD single points in PySCF, in three functionals in SMD water (43 atoms): 868 s on 16 vCPUs (AMD EPYC)."]}